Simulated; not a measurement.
{"formula": "MgAl2O4", "space_group": "Cmcm", "property": "electric field gradients and quadrupole couplings", "method": {"name": "r²SCAN", "program": "dft", "known_error": "In our tests on 74 crystals, 83 quadrupole couplings of various elements lay typically 10% from the measured ones, and within 25% four times in five, though small ones can be far off."}, "notes": ["The gradients are for atoms at rest. Vzz is the tensor's principal value of largest size. A coupling is the size of eQVzz/h, for the isotope's tabulated quadrupole moment Q (Stone, IAEA, INDC(NDS)-0833, 2021). A site's number counts its element's sites in the structure's order.", "The remaining notes are on the crystal's structure and ground state.", "The gap in r²SCAN is typically 20 to 30% too narrow, by our tests."], "caution": "Some of these results are doubtful; see the notes after them.", "values": {"sites": {"Mg": {"Vzz_1e21_V_per_m2": 2.14, "asymmetry": 0.25, "isotope": "25Mg", "quadrupole_coupling_size_MHz": 10.3, "highest_NQR_line_MHz": 3.05}, "Al": {"Vzz_1e21_V_per_m2": -1.89, "asymmetry": 0.35, "Vzz_axis": "towards a neighbouring O", "isotope": "27Al", "quadrupole_coupling_size_MHz": 6.68, "highest_NQR_line_MHz": 1.96}, "O1": {"Vzz_1e21_V_per_m2": -6.49, "asymmetry": 0.26, "isotope": "17O", "quadrupole_coupling_size_MHz": 4.02, "highest_NQR_line_MHz": 1.19}, "O2": {"Vzz_1e21_V_per_m2": -4.57, "asymmetry": 0.89, "isotope": "17O", "quadrupole_coupling_size_MHz": 2.83, "highest_NQR_line_MHz": 0.761}, "O3": {"Vzz_1e21_V_per_m2": -2.51, "asymmetry": 0.17, "isotope": "17O", "quadrupole_coupling_size_MHz": 1.56, "highest_NQR_line_MHz": 0.464}}}, "structure": {"cell": {"a": 2.775, "b": 9.17, "c": 9.372}, "sites": [["Mg", "4c", 0, 0.1112, 0.25], ["Al", "8f", 0, 0.3656, 0.0731], ["O", "4a", 0, 0, 0], ["O", "4c", 0, 0.4518, 0.25], ["O", "8f", 0, 0.2698, 0.6101]], "relaxed_in": "r²SCAN", "starting_structure": "a calculated one from the Open Quantum Materials Database"}, "ground_state": {"method": "r²SCAN", "program": "dft", "energy_above_hull_meV_per_atom": 96, "magnetic_order": "none"}, "notes_on_the_results": {"notes": ["By Löwdin's projections, Al's p orbital along the axis of Vzz holds 0.46 electrons, and the two across it 0.43 each on average. These counts move charge from anions to cations, so they compare only between sites with like neighbours, and to about 0.03 electron. So small an imbalance says little about the gradient.", "Where the asymmetry is near 1, Vzz's sign and axis say little.", "The remaining notes are on the crystal's structure and ground state.", "The crystal lies 96 meV per atom above another structure of this formula, a measured one (COD 9005807) in space group Fd-3m."]}, "run_times": {"this_property": ["r²SCAN single point with electric field gradients (14 atoms, 324 k-points): 4 s on 4 vCPUs (AMD EPYC).", "r²SCAN single point (14 atoms, 324 k-points): 6 s on 4 vCPUs (AMD EPYC).", "Together these used 40 vCPU-seconds."]}}